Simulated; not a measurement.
{"formula": "Zr3CNS", "space_group": "P-3m1", "property": "orbital make-up of the electronic states", "method": {"name": "r²SCAN, with Löwdin's projections of the states", "program": "our DFT code", "known_error": "In our tests on 61 crystals, our DFT code and VASP agreed within 0.05 eV on a centre and 1 point on a share nine times in ten, but another choice of orbitals often changes a share by 10 to 60% of itself, and typically moves a centre by 0.1 eV, or by 0.3 for an early metal's d and 0.7 for a metal's p."}, "notes": ["Our DFT code projects the states on free atoms' orbitals, made orthogonal by Löwdin's method, and our own script averages over energy, so counts and shares are approximate.", "A shell's centre is the mean energy of the middle 80% of its filled states, over all its element's atoms, and its marks are the means around their 10% and 90% points. Its count includes its share of the bonds, so a formally empty shell has one too.", "What a shell has below the lowest energy that is counted, as in the 2s bands of N, O and F, is left out, so its count can be short.", "Energies are from the Fermi level, and states are counted down to −12 eV. A shell may have gaps between its marks, so its centre is a mean and needn't be a level. Weight in a distant band can pull a mark far out, and the centre too.", "Densities of states are of both spins, and are converged to about 5%, except beside narrow peaks and in dips. Those at the Fermi level are averaged over about 0.1 eV, so beside a steep edge they take in its tail.", "The rest of the states lies in shells that aren't named, such as most elements' outer s, or in no orbital, as between the atoms. Most metals' empty p shells aren't projected on, so their neighbours' counts and shares take in part of that weight."], "structure": {"cell": {"a": 3.359, "c": 17.547}, "sites": [["Zr", "1a", 0, 0, 0], ["Zr", "1b", 0, 0, 0.5], ["Zr", "2d", "1/3", "2/3", 0.1442], ["Zr", "2d", "1/3", "2/3", 0.3537], ["C", "2d", "1/3", "2/3", 0.58], ["N", "2d", "1/3", "2/3", 0.9277], ["S", "2c", 0, 0, 0.2466]], "relaxed_in": "r²SCAN", "starting_structure": "a calculated one from the Open Quantum Materials Database"}, "values": {"filled_shells": {"Zr 4d": {"electrons_per_atom": 2.7, "centre_eV": -3.62, "lower_mark_eV": -7.3, "upper_mark_eV": -0.5}, "C 2p": {"electrons_per_atom": 3.3, "centre_eV": -3.45, "lower_mark_eV": -4.9, "upper_mark_eV": -2.5}, "N 2p": {"electrons_per_atom": 4.1, "centre_eV": -5.16, "lower_mark_eV": -6.5, "upper_mark_eV": -3.7}, "S 3p": {"electrons_per_atom": 4.6, "centre_eV": -5.32, "lower_mark_eV": -6.9, "upper_mark_eV": -3.3}}, "states_at_the_fermi_level_per_eV_per_atom": 0.3, "mean_states_per_eV_per_atom_in_ranges_from_the_fermi_level": {"−1.5 to 0 eV": 0.25, "−0.3 to 0 eV": 0.33, "0 to 0.3 eV": 0.25, "0 to 1.5 eV": 0.4}, "shares_at_the_fermi_level_percent": {"Zr 4d": 83, "N 2p": 5, "S 3p": 3, "C 2p": 3, "the rest": 5}, "states_at_the_fermi_level_per_eV_per_atom_of_its_element": {"Zr 4d": 0.5, "C 2p": 0.055, "N 2p": 0.093, "S 3p": 0.056}}, "ground_state": {"method": "r²SCAN", "program": "our DFT code", "energy_above_hull_meV_per_atom": 89, "magnetic_order": "none"}, "notes_on_the_results": {"notes": ["Within 1.5 eV of the Fermi level the density of states, per eV and atom and averaged over about 0.1 eV, is highest (0.65) at the upper end of that range. Within 1.5 eV of the Fermi level it is lowest (0.15) at the lower end of that range."]}, "run_times": {"this_property": ["Our DFT code, r²SCAN single point with density of states (12 atoms, 432 k-points, 1,936-point k-mesh for the density of states): 30 s on 16 vCPUs (Intel Xeon)."]}}